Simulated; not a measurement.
{"property": "how strain changes a hop's barrier", "host": "3C-SiC", "formula": "SiC", "defect": "an interstitial Ga", "symbol": "Ga_i", "method": "Plane-wave PAW DFT, in a supercell of 256 sites with one k-point away from Γ, Gaussian smearing of 0.01 eV and no symmetry, at 0 K and without vibrations, dispersion or spin–orbit coupling. The starts are the lowest form and the highest saddle of the lowest path for long-range travel that a search with elastic bands had found in r²SCAN, without strain and with an older build. r²SCAN relaxed the atoms to 0.005 eV/Å without strain, and to 0.01 at each strain of the series. The saddle, to twice those forces, came from a minimum-mode search that tested its curvature and order once but not its ends, and was mostly followed by relaxations across that mode and our own Newton steps along it. HSE06 and PBEsol each moved the atoms again, without strain. Each method has its own lattice and elastic constants, and its cutoff's middle is 450 eV in r²SCAN, 390 eV in HSE06 and 390 eV in PBEsol. Each relaxed cell was searched for lower electronic states. A strained one starts from the unstrained structure and magnetic order, so another form may come lower under strain. Dipoles come from the stress less the perfect supercell's, averaged over the defect's own symmetry. Charged formation energies have Kumagai and Oba's correction, with r²SCAN's static permittivity and its slope in the strain. Their dipoles take the band edge's own slope, in place of the program's estimated offset. A barrier is a plain difference of energies.", "known_error": "This kind missed its check against measurements. The main methods missed five measured migration volumes, all small, by 93% of their mean size on average. Only one was in a host with a gap, germanium, where r²SCAN has the right sign but over twice the size. No saddle's anisotropy was checked. A migration volume can depend on the supercell's size, mostly in oxides and Ge. In r²SCAN a larger supercell changed 13 of 77 migration volumes by over 10% and 0.5 Å³, with a median of 19% among those. Ten of them were among the 32 in oxides, and two among the five in Ge.", "definitions": "Strain and stress are positive in tension. The conventional cell's a lies along x and its b in the plane of x and y, and tensors are listed as xx, yy, zz, yz, xz and xy. The elastic dipole is minus the formation energy's slope in the strain, with the atoms' chemical potentials fixed. The relaxation volume is that energy's slope in the pressure, where 1 Å³ is 6.24 meV/GPa. It's the crystal's change of volume at a fixed number of sites. An atom's listed neighbours are only its nearest, and may leave out bonds that are over about a tenth longer. A charged defect's values depend on where its electrons go, and have the Fermi level tied to the valence band's top unless they name the conduction band. Where a strain splits either edge, dipoles and slopes take its mean. The barrier is the saddle's energy over the lowest form's, which needn't lie beside it, and leaves out the defect's formation. The migration dipole is the saddle's less the mean over the lowest form's orientations, and a positive migration volume means that pressure raises the barrier. Under biaxial strain the crystal is a film on the named plane with a free face, and under uniaxial stress a bar along the named direction with free sides, both by linear elasticity. Slopes are for the printed orientation under each equivalent plane or direction. The series takes at each sign the one that lowers the energy most, as if the defect could turn, and does so for the form and the saddle separately, so it gives the easiest copy of this hop, which needn't be enough for long-range travel. The barrier's slopes hold only while a strain splits the lowest form's orientations by less than kT.", "notes": ["In its lowest form the added Ga has taken a site of Si, and the atom between the sites is the Si that it ousted.", "Another path's top lay within 0.15 eV of this saddle, and could come lower under strain.", "This charge needn't be the stable one at a given Fermi level."], "host_crystal": {"space_group": "F-43m", "a_b_c_Å": {"r²SCAN": [4.357, 4.357, 4.357], "HSE06": [4.349, 4.349, 4.349], "PBEsol": [4.356, 4.356, 4.356]}, "volume_per_atom_Å3": {"r²SCAN": 10.34, "HSE06": 10.28, "PBEsol": 10.33}, "bulk_modulus_GPa": {"r²SCAN": 226, "HSE06": 232, "PBEsol": 221}, "elastic_constants_in_r²SCAN_GPa": {"C11": 413, "C12": 133, "C44": 260}, "band_gap_eV": {"r²SCAN": 1.72, "HSE06": 2.22, "PBEsol": 1.24}, "gap_under_pressure_meV_per_GPa": {"r²SCAN": -2.8, "HSE06": -2.6, "PBEsol": -4.0}}, "lowest_form": {"charge": 3, "net_spin_μB": 0, "structure_in_r²SCAN": {"point_group_within_0.04_Å": "mm2", "in_words": "One Ga has 2 C at 1.90 Å, 2 C at 2.18 Å and 1 Si at 2.40 Å, and lies 0.30 Å from a site of Si, which in the perfect crystal has 4 neighbours at a mean 1.89 Å. One Si lies between the sites, with 4 C at 1.82 to 1.85 Å, 5 Si at 2.39 to 2.43 Å and 1 Ga at 2.40 Å.", "nearest_atoms_Å": ["Ga 0.00 0.00 -1.20", "Si 0.00 0.00 1.20", "C -1.12 -1.12 0.30", "C 1.12 1.12 0.30", "C 1.05 -1.05 2.31", "C -1.05 1.05 2.31", "C -1.19 1.19 -2.09", "C 1.19 -1.19 -2.10", "Si 0.02 2.39 1.28", "Si -0.02 -2.39 1.28", "Si 2.39 0.02 1.28", "Si -2.39 -0.02 1.28", "Si 0.00 0.00 3.63"]}, "Bader_charges_and_volumes_in_r²SCAN": "Ga +1.28 e and 9.8 Å³; Si +3.03 e and 3.2 Å³; the perfect host's C -2.89 e and 16.4 Å³; the perfect host's Si +2.89 e and 4.2 Å³", "elastic_dipole_eV": {"r²SCAN": [18.2, 18.2, 18.0, 0.0, 0.0, -1.0], "HSE06": [17.9, 17.9, 17.9, 0.0, 0.0, -1.0], "PBEsol": [18.0, 18.0, 17.7, 0.0, 0.0, -0.7]}, "relaxation_volume_Å3": {"r²SCAN": 12.8, "HSE06": 12.3, "PBEsol": 12.9}, "relaxation_volume_with_the_Fermi_level_at_the_conduction_band_Å3": {"r²SCAN": 11.5, "HSE06": 11.1, "PBEsol": 11.0}}, "saddle": {"charge": 3, "net_spin_μB": 0, "structure_in_r²SCAN": {"point_group_within_0.04_Å": "3m", "in_words": "One Ga lies between the sites, with 3 C at 1.94 Å and 3 Si at 2.16 Å. The host's other largest moves are Si by 0.38 Å, Si by 0.38 Å and Si by 0.38 Å.", "nearest_atoms_Å": ["Ga 0.00 0.00 0.00", "C -0.38 -1.87 -0.38", "C 1.87 0.38 -0.38", "C -0.38 0.38 1.87", "Si 0.84 -0.84 -1.79", "Si -1.79 -0.84 0.84", "Si 0.84 1.79 0.84"]}, "Bader_charges_and_volumes_in_r²SCAN": "Ga +1.07 e and 8.2 Å³", "elastic_dipole_eV": {"r²SCAN": [20.8, 20.8, 20.8, 4.4, -4.4, 4.4], "HSE06": [20.4, 20.4, 20.4, 4.5, -4.5, 4.5], "PBEsol": [20.3, 20.3, 20.3, 4.1, -4.1, 4.1]}, "relaxation_volume_Å3": {"r²SCAN": 14.7, "HSE06": 14.1, "PBEsol": 14.7}, "relaxation_volume_with_the_Fermi_level_at_the_conduction_band_Å3": {"r²SCAN": 13.4, "HSE06": 12.9, "PBEsol": 12.8}}, "hop": {"largest_moves_between_its_ends": "Ga by (-1.1, 1.1, -1.1) Å", "barrier_eV": {"r²SCAN": 2.74, "HSE06": 2.84, "PBEsol": 2.6}, "migration_dipole_eV": {"r²SCAN": [2.7, 2.7, 2.7, 4.4, -4.4, 4.4], "HSE06": [2.5, 2.5, 2.5, 4.5, -4.5, 4.5], "PBEsol": [2.4, 2.4, 2.4, 4.1, -4.1, 4.1]}, "migration_volume_Å3": {"r²SCAN": 1.9, "HSE06": 1.7, "PBEsol": 1.7}, "slopes_of_the_barrier": {"meV_per_%_of_biaxial_strain": {"(0 0 1), (0 1 0), (1 0 0)": {"r²SCAN": -36, "HSE06": -33, "PBEsol": -31}}, "meV_per_%_of_strain_under_uniaxial_stress": {"[1 1 0], [1 0 -1], [0 1 1]": {"r²SCAN": -61, "HSE06": -60, "PBEsol": -56}, "[1 -1 0], [0 1 -1], [1 0 1]": {"r²SCAN": 22, "HSE06": 25, "PBEsol": 22}}}, "classical_rates_with_an_assumed_prefactor_of_1e13_per_s": {"at_400_°C": {"log10_of_hops_per_s": {"r²SCAN": -7.5, "HSE06": -8.2, "PBEsol": -6.5}, "factor_at_1_GPa_of_pressure": {"r²SCAN": 0.82, "HSE06": 0.83, "PBEsol": 0.83}, "range_of_the_methods_in_decades": 1.7}, "at_1000_°C": {"log10_of_hops_per_s": {"r²SCAN": 2.2, "HSE06": 1.8, "PBEsol": 2.7}, "factor_at_1_GPa_of_pressure": {"r²SCAN": 0.9, "HSE06": 0.91, "PBEsol": 0.91}, "range_of_the_methods_in_decades": 0.9}}}, "agreement_of_the_methods": "Each of the defect's volumes and slopes has 3 methods. Of the 8 that aren't close to zero, they agree on every sign, and their range is a median 7% of the largest size.", "series_in_r²SCAN": {"hydrostatic_pressure": {"volume_change_%": [-1.5, 0.0, 1.5], "pressure_GPa": [3.5, 0.0, -3.29], "lowest_form": {"mean_distance_from_Ga_to_its_2_nearest_C_Å": [1.891, 1.899, 1.908]}, "saddle": {"mean_distance_from_Ga_to_its_3_nearest_C_Å": [1.928, 1.943, 1.958]}, "barrier_eV": [2.779, 2.737, 2.699]}, "biaxial_strain_on_(0 0 1)_unless_another_is_named": {"strain_%": [-2.0, -1.0, 0.0, 1.0, 2.0], "stress_GPa": [-9.86, -4.76, 0.0, 4.44, 8.59], "volume_change_per_unit_strain": 1.35, "lowest_form": {"plane": ["(0 1 0)", "(0 1 0)", null, "(0 0 1)", "(0 0 1)"], "mean_distance_from_Ga_to_its_2_nearest_C_Å": [1.884, 1.891, 1.899, 1.906, 1.912]}, "saddle": {"mean_distance_from_Ga_to_its_3_nearest_C_Å": [1.917, 1.929, 1.943, 1.956, 1.97]}, "barrier_eV": [2.804, 2.773, 2.737, 2.701, 2.661]}, "uniaxial_stress_along_[1 1 0]_unless_another_is_named": {"strain_%": [-1.0, 0.0, 1.0], "stress_GPa": [-5.02, 0.0, 4.75], "volume_change_per_unit_strain": 0.72, "lowest_form": {"direction": ["[1 1 0]", null, "[1 -1 0]"], "mean_distance_from_Ga_to_its_2_nearest_C_Å": [1.9, 1.899, 1.906]}, "saddle": {"direction": ["[1 -1 0]", null, "[1 1 0]"], "mean_distance_from_Ga_to_its_3_nearest_C_Å": [1.938, 1.943, 1.952]}, "barrier_eV": [2.718, 2.737, 2.686]}}, "run_times": ["r²SCAN relaxation and search for lower states of the perfect supercell, in the DFT code (256 atoms): 128 s on 8 vCPUs (AMD EPYC).", "r²SCAN relaxation and search for lower states, in the DFT code (257 atoms): 229 s on 8 vCPUs (Intel Xeon).", "r²SCAN relaxations and searches for lower states under strain of the perfect supercell, in the DFT code, 5 runs (256 atoms): 185 to 572 s each on 8 vCPUs (AMD EPYC).", "r²SCAN relaxations and searches for lower states under strain, in the DFT code (257 atoms): 1,735 s on 8 vCPUs (AMD EPYC).", "r²SCAN saddle search and search for lower states, in the DFT code (257 atoms): 946 s on 8 vCPUs (Intel Xeon).", "r²SCAN saddle searches and searches for lower states under strain, in the DFT code (257 atoms): 1,405 s on 8 vCPUs (AMD EPYC).", "HSE06 relaxation and search for lower states of the perfect supercell, in the DFT code (256 atoms): 32 s on one H200.", "HSE06 relaxation and search for lower states, in the DFT code (257 atoms): 29 s on one H200.", "HSE06 saddle search and search for lower states, in the DFT code (257 atoms): 30 s on one H200.", "PBEsol relaxation and search for lower states of the perfect supercell, in the DFT code (256 atoms): 73 s on 8 vCPUs (AMD EPYC).", "PBEsol relaxation and search for lower states, in the DFT code (257 atoms): 133 s on 8 vCPUs (Intel Xeon).", "PBEsol saddle search and search for lower states, in the DFT code (257 atoms): 98 s on 8 vCPUs (AMD EPYC)."]}